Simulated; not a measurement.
{"formula": "Sc2CrFe5B2", "space_group": "P42_12", "property": "relaxed structure and formation energy", "method": {"name": "r²SCAN", "program": "dft", "known_error": "On magnetic metals in our tests, it missed measured formation enthalpies by 0.08 eV per atom and volumes by 2% on average. Its competing phases and elements may have used any of our builds. Put on one zero, their energies agreed within 0.13 meV per atom in nine of ten, but about one magnetic run in fifty ended in another state."}, "notes": ["A learned potential took the relaxation's first steps, and DFT finished it. No distortion of lower symmetry was looked for, except any that an order of spins or orbitals brings, so the crystal may be unstable against one.", "The hull is built from a list of measured and predicted phases of these elements, in the same method. Most of those were relaxed by a learned potential and then loosely by DFT, which in a few left the potential's cell as it was.", "In our tests the cohesive energies of 22 transition metals missed by 0.4 eV per atom on average, and a compound carries its elements' errors in proportion.", "The states at the Fermi level are averaged over about 0.1 eV.", "A label such as Fe1 counts that element's sites, in the structure's order.", "Our list of phases has no other structure of this formula, so none was compared.", "r²SCAN puts the magnetic metals Cr, Fe and Co too low in energy beside many of their compounds, so one that has been made can seem unstable, most of all where that element is among its competing phases. In our tests, the formation energies of CoSb, Co₂P, Zr₂Co, HfCo₂, FeGe, FeSi and Cr₃Si lay about 0.1 to 0.2 eV per atom above measured ones, but those of Pt's alloys with Cr or Fe (CrPt₃, FePt, FePt₃ and Fe₃Pt) lay about as far below.", "r²SCAN can give a metal moments that are too large, or that the real one lacks, and can choose the wrong order."], "caution": "Some of these results are doubtful; see the notes after them.", "structure": {"cell": {"a": 9.035, "c": 2.966}, "sites": [["Sc", "4e", 0.1718, 0.1718, 0], ["Cr", "2c", 0, 0.5, 0.047], ["Fe", "2b", 0, 0, 0.5], ["Fe", "8g", 0.0677, 0.7179, 0.4879], ["B", "4e", 0.379, 0.379, 0]], "relaxed_in": "r²SCAN", "before_relaxation": {"source": "a calculated one from the Alexandria database", "space_group": "P4/mbm", "cell": {"a": 8.778, "c": 2.869}, "sites": [["Sc", "4g", 0.1746, 0.6746, 0], ["Cr", "2a", 0, 0, 0], ["Fe", "2c", 0, 0.5, 0.5], ["Fe", "8j", 0.0675, 0.2129, 0.5], ["B", "4g", 0.3787, 0.8787, 0]]}}, "values": {"formation_energy_eV_per_atom": -0.103, "energy_above_hull_meV_per_atom": 219, "cohesive_energy_eV_per_atom": 4.83, "band_gap_eV": 0.0, "states_at_fermi_level_per_eV_per_atom": 0.38, "unenhanced_sommerfeld_coefficient_mJ_per_K2_per_mol_of_atoms": 0.9, "density_g_per_cm3": 6.07, "volume_Å3_per_atom": 12.11, "magnetic_order": "antiferromagnetic", "kind_of_order_is_decided_in_this_method": false, "net_moment_μB_per_formula_unit": 0.0, "dimensions_of_bonding": 3, "is_polar": false, "nearest_neighbours_Å": {"Fe–B": 2.11, "Cr–Fe": 2.44, "Sc–B": 2.65}, "neighbours": {"Sc": "3 B (1 at 2.65 and 2 at 2.69 Å), 10 Fe (2 at 2.65, 4 at 2.79 and 4 at 2.83 Å), 2 Sc at 2.97 Å and 2 Cr at 3.35 Å", "Cr": "8 Fe (4 at 2.44 and 4 at 2.65 Å), 2 Cr at 2.97 Å and 4 Sc at 3.35 Å", "Fe1": "4 B at 2.14 Å, 4 Fe at 2.62 Å and 4 Sc at 2.65 Å", "Fe2": "2 B at 2.11 and 2.16 Å (88° apart), 2 Cr at 2.44 and 2.65 Å, 6 Fe at 2.62 to 2.97 Å and 4 Sc (2 at 2.79 and 2 at 2.83 Å)", "B": "6 Fe (2 at 2.11, 2 at 2.14 and 2 at 2.16 Å) and 3 Sc (1 at 2.65 and 2 at 2.69 Å)"}, "lowest_mixture_of_other_formulas": [{"formula": "Sc6Fe23", "space_group": "Fm-3m", "share_of_atoms": 0.483, "formation_energy_eV_per_atom": -0.105, "structure_is_by_analogy": true}, {"formula": "ScB2", "space_group": "P6/mmm", "share_of_atoms": 0.3, "formation_energy_eV_per_atom": -0.903, "structure_is_from": "the Materials Project"}, {"formula": "Fe", "share_of_atoms": 0.117}, {"formula": "Cr", "share_of_atoms": 0.1}], "energy_above_that_mixture_meV_per_atom": 219}, "notes_on_the_results": {"notes": ["The crystal's relaxation began in space group P4/mbm with 20 atoms in the primitive cell, and didn't keep that symmetry.", "The formation energy is relative to hcp Sc (ferromagnetic in r²SCAN, unlike the real metal; the moments lower that metal by about 40 meV per Sc atom), antiferromagnetic bcc Cr, ferromagnetic bcc Fe and α-rhombohedral B.", "The magnetic order is undecided, since the lowest states are too close to rank with confidence."]}, "run_times": {"relaxation_and_ground_state": ["The learned potential PET-OMat, first guess at the structure, which DFT may not use (20 atoms): 8 s on 4 vCPUs (AMD EPYC).", "r²SCAN single point (20 atoms, 40 k-points, spin-polarised): 8.8 min on 4 vCPUs (Intel Xeon).", "r²SCAN single point, 4 runs (40 atoms, 128 k-points, spin-polarised, light settings): 12 to 18 min each on 32 vCPUs (Intel Xeon), summing to 55 min.", "r²SCAN single point, 3 runs (20 atoms, spin-polarised, light settings): from 43 s (162 k-points) to 64 s (180 k-points) on 16 vCPUs (Intel Xeon), summing to 2.5 min.", "r²SCAN relaxation, 12 runs: from 12 s (20 atoms, 144 k-points, 7 steps) to 2.6 min (20 atoms, 162 k-points, spin-polarised, 14 steps) on 16 vCPUs, summing to 13 min.", "r²SCAN single point (20 atoms, 224 k-points, light settings): 14 s on 4 vCPUs (Intel Xeon).", "r²SCAN single point, 72 runs (spin-polarised): from 14 s (20 atoms, 162 k-points, light settings) to 2.3 min (20 atoms, 224 k-points, light settings) on 16 vCPUs, summing to 61 min.", "r²SCAN single point, with its SCF unconverged, 4 runs (40 atoms, 128 k-points, spin-polarised, light settings): 17 to 20 min each on 16 vCPUs (Intel Xeon), summing to 73 min.", "r²SCAN single point with band energies (40 atoms, 180 k-points, bands at 58 k-points, spin-polarised): 4.1 min on 16 vCPUs (Intel Xeon).", "Together these used 71 vCPU-hours."]}}